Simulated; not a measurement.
{"formula": "Ba2EuSbO6", "space_group": "Fm-3m", "property": "phonon spectrum", "method": {"name": "harmonic phonons by finite displacements in r²SCAN", "program": "Our DFT code for the forces and phonopy 4.13 for the interpolation, with our own scripts for the force constants and sums", "known_error": "In our tests of r²SCAN, 11 of 136 crystals with a measured structure had an imaginary mode, and in 7 crystals whose lowest mode was at 20i to 73i cm⁻¹, VASP's lay within 9 cm⁻¹ of it."}, "notes": ["The force constants are from frozen waves at 4 distinct wavevectors, on a superlattice that is at least 12 Å across.", "Its magnetic state has less symmetry than its space group, as has any distortion that comes with it, which can split modes, and where it makes two kinds of one named point, the softer is listed.", "The LO–TO splitting is from Born charges and ε∞ found by perturbation theory in our DFT code with PBEsol+U, on the crystal as relaxed in PBEsol+U, with a U of 8.8 eV on Eu, so the longitudinal modes and the highest frequency are less sure than the rest.", "The zone's boundary is listed only where a wave doubles the cell.", "The dispersion's lines are in the reciprocal axes of the conventional cell, and run from Γ up to the wave that doubles the primitive cell. A point with * is interpolated, which is least sure for the lowest branches, and can make a real mode imaginary. At ζ = 0 the longitudinal modes have their shift for that direction. The moments make some equivalent directions unlike. Each line is only one of those, and its indices don't say which.", "A negative frequency is an imaginary one.", "The values leave out spin–orbit coupling.", "The remaining notes are on the crystal's structure and ground state.", "r²SCAN puts Eu's filled 4f levels too high, which narrows the gap of a compound of divalent Eu or closes it, and its volume can be 5% too small. It also binds trivalent Eu too weakly, by about 0.6 eV for each Eu atom beyond its usual error, in our test against measurement.", "Beside the open 4f shell of trivalent Ce, Eu or Yb, the gap in r²SCAN usually opens at the 4f levels, and was 4 to 8 times too narrow in our tests on five oxides.", "r²SCAN can choose the wrong magnetic order, or give one to a crystal that really has none."], "caution": "Some of these results are doubtful; see the notes after them.", "structure": {"cell": {"a": 8.514}, "sites": [["Ba", "8c", 0.25, 0.25, 0.25], ["Eu", "4a", 0, 0, 0], ["Sb", "4b", 0.5, 0.5, 0.5], ["O", "24e", 0.2663, 0, 0]], "relaxed_in": "r²SCAN", "starting_structure": "a measured one from the Crystallography Open Database"}, "values": {"has_imaginary_modes": true, "most_imaginary_frequency_cm-1": -75, "most_imaginary_at": "Γ", "highest_frequency_cm-1": 747, "optical_frequencies_at_gamma_cm-1": [-75, -68, -68, 93, 93, 95, 95, 95, 99, 186, 187, 187, 216, 224, 224, 314, 314, 320, 360, 360, 363, 515, 515, 606, 608, 608, 747], "frequencies_at_zone_boundary_cm-1": {"X": [32, 72, 72, 72, 74, 75, 107, 107, 125, 129, 178, 179, 180, 181, 187, 241, 246, 251, 320, 322, 339, 343, 401, 419, 509, 600, 604, 605, 686, 728], "L": [72, 72, 79, 79, 85, 86, 92, 110, 110, 124, 124, 173, 175, 175, 190, 192, 261, 261, 322, 322, 339, 339, 390, 414, 541, 541, 582, 582, 723, 725]}, "dispersion_cm-1": {"(ζ, 0, 0)": {"ζ = 0": [-75, -68, -68, 0, 0, 0, 93, 93, 95, 95, 98, 125, 186, 187, 216, 224, 224, 241, 314, 318, 360, 360, 363, 402, 515, 515, 607, 608, 701, 747], "ζ = 1/2*": [-46, 51, 52, 84, 85, 86, 94, 97, 99, 103, 105, 151, 189, 190, 197, 229, 236, 238, 313, 318, 354, 356, 381, 409, 512, 553, 605, 606, 697, 740], "ζ = 1": [32, 72, 72, 72, 74, 75, 107, 107, 125, 129, 178, 179, 180, 181, 187, 241, 246, 251, 320, 322, 339, 343, 401, 419, 509, 600, 604, 605, 686, 728]}, "(ζ, ζ, 0)": {"ζ = 0": [-75, -68, -68, 0, 0, 0, 93, 93, 95, 95, 99, 124, 186, 187, 216, 224, 224, 241, 314, 320, 360, 360, 363, 401, 515, 515, 606, 608, 702, 747], "ζ = 1/2*": [63, 68, 77, 84, 88, 97, 99, 103, 107, 121, 129, 157, 168, 191, 193, 224, 242, 263, 317, 321, 344, 348, 393, 406, 538, 542, 591, 607, 715, 732], "ζ = 1": [32, 72, 72, 72, 74, 75, 107, 107, 125, 129, 178, 179, 180, 181, 187, 241, 246, 251, 320, 322, 339, 343, 401, 419, 509, 600, 604, 605, 686, 728]}, "(ζ, ζ, ζ)": {"ζ = 0": [-75, -68, -68, 0, 0, 0, 93, 93, 95, 95, 98, 124, 186, 187, 216, 224, 224, 241, 314, 319, 360, 360, 363, 401, 515, 515, 606, 608, 701, 747], "ζ = 1/4*": [35, 49, 51, 57, 64, 81, 88, 90, 91, 108, 109, 125, 182, 184, 213, 226, 238, 243, 313, 318, 354, 357, 375, 407, 526, 526, 600, 602, 710, 743], "ζ = 1/2": [73, 74, 79, 81, 83, 91, 93, 107, 110, 127, 129, 173, 174, 175, 190, 198, 258, 262, 322, 326, 339, 342, 390, 410, 541, 542, 590, 592, 725, 732]}}, "density_of_states": {"bin_width_cm-1": 40, "percent_of_modes": [1, 12, 17, 8, 11, 5, 6, 4, 9, 2, 4, 0, 1, 4, 5, 3, 0, 3, 4], "percent_imaginary": 0.6}, "mean_frequency_cm-1": null, "zero_point_energy_meV_per_atom": null, "vibrational_entropy_J_per_K_mol_atoms": null, "isochoric_heat_capacity_J_per_K_mol_atoms": null}, "ground_state": {"method": "r²SCAN", "program": "our DFT code", "energy_above_hull_meV_per_atom": 0, "magnetic_order": "ferromagnetic", "kind_of_order_is_decided_in_this_method": false}, "notes_on_the_results": {"notes": ["There are imaginary modes at 1 of the 4 wavevectors that were calculated. The lowest calculated mode is 75i cm⁻¹ at Γ. It has 100% of its kinetic energy on O. O moves furthest. So the crystal would distort at 0 K, unless zero-point motion prevents it. Heat can make such a structure stable, which harmonic phonons can't show.", "The optical frequencies at Γ are without the shift of the longitudinal modes, which takes none above the highest.", "The sums over the modes don't count as values, since they need every mode to be real. With every imaginary mode, which is 0.6% of all, taken as a real one of the same size, the sums over the zone give a mean frequency of 277 cm⁻¹, a zero-point energy of 51.4 meV per atom, and at 298 K an entropy of 27.3 and a heat capacity of 20.8 J/(K·mol of atoms). The lowest gap in the spectrum runs from 269 to 312 cm⁻¹.", "The forces are those of its calculated ferromagnetic order at 0 K.", "The remaining notes are on the crystal's structure and ground state.", "Its Eu has a moment of about 6 μB, which marks it as trivalent, or nearly so. The real trivalent ion has no moment in its ground state, since its orbital moment, which is left out here, cancels its spin. r²SCAN also puts its one empty majority-spin 4f level at or just above the Fermi level, which closes any real gap or makes it far too narrow.", "The magnetic order is undecided, since the lowest states are too close to rank with confidence.", "The gap depends on the order: in r²SCAN and on the same k-points, another state, with opposed spins and no net moment, has a gap that is 0.15 eV wider.", "A distortion to a lower symmetry strains the crystal by up to 0.3%, which is averaged out in the structure that is given."]}, "run_times": {"this_property": ["Our DFT code, r²SCAN single point, 35 runs (spin-polarised): from 15 s (10 atoms, 8×8×8 k-mesh) to 2.4 min (20 atoms, 256 k-points) on 16 vCPUs (AMD EPYC), summing to 53 min.", "Our DFT code, PBEsol+U single point, 4 runs (10 atoms, spin-polarised): from 4 s (50 k-points, light settings) to 7 s (4×4×4 k-mesh) on 4 vCPUs (AMD EPYC), summing to 20 s.", "Our DFT code, PBEsol+U search for the lowest filling of the orbitals, 2 runs (10 atoms, 16 k-points, spin-polarised, light settings): 2 to 10 s each on 4 vCPUs (AMD EPYC).", "Our DFT code, PBEsol+U relaxation (10 atoms, 4×4×4 k-mesh, spin-polarised, 6 steps): 11 s on 4 vCPUs (AMD EPYC).", "Our DFT code, PBEsol+U relaxation (10 atoms, 7×7×7 k-mesh, spin-polarised, 2 steps): 7 s on 16 vCPUs (AMD EPYC).", "Our DFT code, PBEsol+U single point with band energies, 2 runs (10 atoms, 7×7×7 k-mesh, spin-polarised): 10 s (bands at 20 k-points) and 13 s (bands at 61 k-points) on 4 vCPUs (AMD EPYC).", "Our DFT code, PBEsol+U DFPT permittivity and Born charges with their ground state (10 atoms, 4×4×4 k-mesh, 4×4×4 k-mesh for the field's response in a reduced basis, 8×8×8 k-mesh for the sum of the electric susceptibility, spin-polarised): 2.0 min on 4 vCPUs (AMD EPYC).", "phonopy, phonon spectrum and thermal properties from given force constants (10 atoms): 3 s on 4 vCPUs (AMD EPYC).", "phonopy, phonon density of states from given force constants (10 atoms): 2 s on 4 vCPUs (AMD EPYC).", "phonopy, phonon dispersion from given force constants (10 atoms): 2 s on 4 vCPUs (AMD EPYC).", "Together these used 14 vCPU-hours."]}}